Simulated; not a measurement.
{"formula": "FePt5As", "space_group": "P4/mmm", "property": "orbital make-up of the electronic states", "method": {"name": "r²SCAN, with Löwdin's projections of the states", "program": "our DFT code", "known_error": "In our tests on 61 crystals, our DFT code and VASP agreed within 0.05 eV on a centre and 1 point on a share nine times in ten, but another choice of orbitals often changes a share by 10 to 60% of itself, and typically moves a centre by 0.1 eV, or by 0.3 for an early metal's d and 0.7 for a metal's p."}, "notes": ["Our DFT code projects the states on free atoms' orbitals, made orthogonal by Löwdin's method, and our own script averages over energy, so counts and shares are approximate.", "A shell's centre is the mean energy of the middle 80% of its filled states, over all its element's atoms, and its marks are the means around their 10% and 90% points. Its count includes its share of the bonds, so a formally empty shell has one too.", "Energies are from the Fermi level, and states are counted down to −12 eV, or −17 for As 4s and As 4p. A shell may have gaps between its marks, so its centre is a mean and needn't be a level. Weight in a distant band can pull a mark far out, and the centre too.", "Densities of states are of both spins, and are converged to about 5%, except beside narrow peaks and in dips. Those at the Fermi level are averaged over about 0.1 eV, so beside a steep edge they take in its tail.", "The rest of the states lies in shells that aren't named, such as most elements' outer s, or in no orbital, as between the atoms. Most metals' empty p shells aren't projected on, so their neighbours' counts and shares take in part of that weight.", "These states are calculated without spin–orbit coupling, which would split Pt 5d.", "The remaining notes are on the crystal's structure and ground state.", "r²SCAN puts the magnetic metals Cr, Fe and Co too low in energy beside many of their compounds, so one that has been made can seem unstable, most of all where that element is among its competing phases.", "r²SCAN can give a metal moments that are too large, or that the real one lacks, and can choose the wrong order."], "values": {"filled_shells": {"Fe 3d": {"electrons_per_atom": 6.3, "centre_eV": -4.65, "lower_mark_eV": -6.3, "upper_mark_eV": -1.8}, "Pt 5d": {"electrons_per_atom": 9.0, "centre_eV": -3.74, "lower_mark_eV": -6.3, "upper_mark_eV": -1.4}, "As 4s": {"electrons_per_atom": 1.6, "centre_eV": -12.93, "lower_mark_eV": -14.0, "upper_mark_eV": -4.8}, "As 4p": {"electrons_per_atom": 3.5, "centre_eV": -5.79, "lower_mark_eV": -8.1, "upper_mark_eV": -1.6}}, "states_at_the_fermi_level_per_eV_per_atom": 0.23, "mean_states_per_eV_per_atom_in_ranges_from_the_fermi_level": {"−1.5 to 0 eV": 0.59, "−0.3 to 0 eV": 0.21, "0 to 0.3 eV": 0.59, "0 to 1.5 eV": 0.74}, "shares_at_the_fermi_level_percent": {"Pt 5d": 55, "Fe 3d": 25, "As 4p": 7, "As 4s": 3, "the rest": 11}, "states_at_the_fermi_level_per_eV_per_atom_of_its_element": {"Fe 3d": 0.39, "Pt 5d": 0.18, "As 4s": 0.04, "As 4p": 0.11}}, "structure": {"cell": {"a": 3.933, "c": 7.073}, "sites": [["Fe", "1a", 0, 0, 0], ["Pt", "1c", 0.5, 0.5, 0], ["Pt", "4i", 0, 0.5, 0.2728], ["As", "1d", 0.5, 0.5, 0.5]], "relaxed_in": "r²SCAN", "starting_structure": "a calculated one, made by putting other elements into a structure from the Materials Project or the Crystallography Open Database and relaxing it with the learned potential PET-OMat"}, "ground_state": {"method": "r²SCAN", "program": "our DFT code", "energy_above_hull_meV_per_atom": 18, "magnetic_order": "antiferromagnetic"}, "notes_on_the_results": {"notes": ["Within 1.5 eV of the Fermi level the density of states, per eV and atom and averaged over about 0.1 eV, is highest (1.56) at +0.40 eV. It stays above half of that from +0.23 to +0.68 eV. Within 1.5 eV of the Fermi level it is lowest (0.21) at −0.20 eV."]}, "run_times": {"this_property": ["Our DFT code, r²SCAN single point with density of states (14 atoms, 225 k-points, 1,530-point k-mesh for the density of states, spin-polarised): 54 s on 16 vCPUs (AMD EPYC)."]}}